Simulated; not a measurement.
{"formula": "VO(PO4)", "space_group": "Pnma", "property": "band gap", "method": {"name": "HSE06, without phonons or spin–orbit coupling, but for the values that name the coupling", "program": "dft", "known_error": "In our tests on 25 oxides of early transition metals to which it gave 2 to 4 eV, HSE06 missed the measured gap, mostly an edge of absorption, by 0.4 eV on average, and was usually too wide."}, "notes": ["HSE06's band edges were sought on its k-mesh, at points where the ground state's bands lie at or near their edges, and where its own levels pointed to a narrower gap. So a place that symmetry doesn't fix is usually taken from those bands, and is only rough.", "Coordinates of k are in the reciprocal axes of the conventional cell."], "values": {"band_gap_eV": 3.29, "gap_type": "indirect", "valence_top_at": "zone-boundary point k = (0, 0, 0.5)", "conduction_bottom_at": "Γ", "least_direct_gap_eV": 3.36, "least_direct_gap_at": "near k = (0.17, 0, 0)", "band_gap_with_spin_orbit_eV": 3.29}, "structure": {"cell": {"a": 7.654, "b": 6.151, "c": 7.08}, "sites": [["V", "4c", 0.1735, 0.25, 0.232], ["P", "4c", 0.3803, 0.25, 0.618], ["O", "4c", 0.0485, 0.25, 0.9978], ["O", "4c", 0.2177, 0.25, 0.4875], ["O", "4c", 0.3658, 0.25, 0.1545], ["O", "8d", 0.1258, 0.5503, 0.246]], "relaxed_in": "r²SCAN", "starting_structure": "a measured one from the Crystallography Open Database"}, "ground_state": {"method": "r²SCAN", "program": "dft", "energy_above_hull_meV_per_atom": 0, "band_gap_eV": 2.03, "magnetic_order": "none"}, "notes_on_the_results": {"notes": ["Spin–orbit coupling doesn't change the gap in r²SCAN on this structure, and so is taken not to change HSE06's."]}, "run_times": {"this_property": ["HSE06 single point with band energies (28 atoms, 36 k-points, bands at 9 k-points): 58 s on 16 vCPUs (AMD EPYC).", "r²SCAN+SOC single point with band energies (28 atoms, 36 k-points, with a search for the band edges over many further k-points): 23 s on 16 vCPUs (AMD EPYC).", "Together these used 22 vCPU-minutes.", "Of these, the runs added for a study of the band edges with spin–orbit coupling (methods run: r²SCAN+SOC) used 6.1 vCPU-minutes.", "A calculation may also rest on runs that weren't added for it."]}}